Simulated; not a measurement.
{"formula": "K3YTa2O8", "space_group": "P-3m1", "property": "effective masses", "method": {"name": "r²SCAN without spin–orbit coupling or phonons, as the bare bands' conductivity masses, averaged over each edge's carriers at 300 K", "program": "The DFT code and BoltzTraP2 26.3.1", "known_error": "We have no test on bands as narrow as its holes', whose masses depend strongly on the functional, and whose real carriers often hop as small polarons, while in our tests the electrons' masses of 12 semiconductors were 8% off HSE06's."}, "notes": ["A carrier's mass is the harmonic mean over directions.", "The distance to the next band is the least at one k-point, among the states within 0.1 eV of the edge.", "The remaining notes are on the crystal's structure and ground state.", "In a wide-gap oxide of Ti, V, Nb, Ta, Mo or W, the gap in r²SCAN is typically 0 to 15% below the measured edge of absorption, by our tests."], "values": {"electron_mass_mₑ": 0.55, "electron_masses_by_direction_mₑ": {"in the ab plane": 0.5, "along c": 0.67}, "electron_density_of_states_mass_mₑ": 0.54, "effective_density_of_conduction_states_at_300_K_per_cm3": 1e+19, "conduction_bottom_at": "Γ", "distance_to_the_next_conduction_band_eV": 0.22, "hole_mass_mₑ": 4.4, "hole_masses_by_direction_mₑ": {"in the ab plane": 4.4, "along c": 4.5}, "hole_density_of_states_mass_mₑ": 9.4, "effective_density_of_valence_states_at_300_K_per_cm3": 7.2e+20, "valence_top_at": "M", "distance_to_the_next_valence_band_eV": 0.0}, "structure": {"cell": {"a": 6.1, "c": 7.615}, "sites": [["K", "1a", 0, 0, 0], ["K", "2d", "1/3", "2/3", 0.3336], ["Y", "1b", 0, 0, 0.5], ["Ta", "2d", "1/3", "2/3", 0.7725], ["O", "2d", "1/3", "2/3", 0.0092], ["O", "6i", 0.1697, 0.8303, 0.6796]], "relaxed_in": "r²SCAN", "starting_structure": "a calculated one from the Alexandria database"}, "ground_state": {"method": "r²SCAN", "program": "dft", "energy_above_hull_meV_per_atom": 59, "magnetic_order": "none"}, "run_times": {"this_property": ["r²SCAN single point with band energies (14 atoms, 36 k-points, bands at 38 k-points): 15 s on 4 vCPUs (Intel Xeon).", "r²SCAN single point with band energies, 4 runs (14 atoms, 36 k-points): from 6 s (bands at 126 k-points) to 65 s (bands at 320 k-points) on 16 vCPUs, summing to 1.8 min.", "BoltzTraP2, band interpolation and Boltzmann transport (14 atoms, 8 bands, 357 irreducible k-points): 5 s on 4 vCPUs (AMD EPYC).", "Together these used 30 vCPU-minutes."]}}